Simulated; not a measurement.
{"material": "amorphous Ge₂₃Sb₁₁Ag₁₀Te₅₆", "family": "selector and phase-change alloys", "design": {"base": "Te", "second": "Ag", "second_percent": 10, "third": "Sb", "third_percent": 11, "fourth": "Ge", "fourth_percent": 23}, "nominal_atomic_percent": {"Ag": 10.0, "Ge": 23.0, "Sb": 11.0, "Te": 56.0}, "method": "The learned potential PET-MAD-S 1.6 cooled 6 melts of about 100 atoms (starting temperature 1000 to 1200 K) at 7.9 to 9.2 K/ps, under 1 GPa and with its pressure corrected to DFT's, to 45% of their starting temperature, and then to 300 K in a few ps. r²SCAN+rVV10 then relaxed each glass's atoms and volume at 0 K. The melts were cooled under a load, which was chosen to bring six trial glasses near their measured densities. So fast a quench leaves more disorder than a real glass has, and the composition may really crystallise or unmix. VASP then calculated the cells in r²SCAN+rVV10 at one k-point, without spin. A cell counts as relaxed if no force is over 0.15 eV/Å. A learned potential proposes how the ions follow a strain or a field, and directions in which it slides are pinned. That can leave one cell's modulus a fifth too high. The moduli are Voigt's averages, an upper bound. Neighbours are counted within 0.4 Å of the sum of their covalent radii but not across four-membered rings, and their means are over the atoms. The mean bond length averages each kind of bond's median. The formation energy is from the elements' crystals and molecules, whose runs had their own cutoff and k-meshes, with no correction. The electrons' responses are plain r²SCAN's. The spectrum is of independent electrons on a finer mesh, with the empty bands raised by HSE06's shift. Tauc's line is fitted where α is 100,000 to 400,000 per cm. The index is at 1550 nm, from that spectrum alone. The index leaves out the defects' absorption, below the Tauc gap or under 0.25 eV in r²SCAN. A nearly gapless cell's index can be a fifth from the others'.", "check_against_measurements": {"summary": "Against measurements on chalcogenide films and glasses, this method's mean error, and its root-mean-square error in a change, were: density 3% low and 4% (32 cases, and 1 with no value); Young's modulus 14% low and 20% (32 cases); index 7% high and 11% (18 cases); dielectric constant κ 4% high and 24% (8 cases, and 2 with no value); Tauc gap 22% low and 29% (27 cases). Over amorphous materials of all sorts, they were 1% high and 2% for 50 bond lengths, and 1% high and 13% for 53 coordination numbers. Between like materials the Tauc gap did no better than predicting no change. There were too few cases to judge dielectric constant κ. No formation energy or thermal conductivity was compared.", "properties": {"density": {"bar": "met", "least_change_taken_as_resolved": "10%"}, "Young's modulus": {"bar": "missed, with an error in a change of 20%, against a bar of 13% and 44% for predicting no change", "least_change_taken_as_resolved": "22%"}, "refractive index": {"bar": "missed, with an error in a change of 11%, against a bar of 3.5% and 22% for predicting no change", "least_change_taken_as_resolved": "13%"}, "mean bond length": {"bar": "missed, with an error in a change of 2.7% among films, against a bar of 2% and 22% for predicting no change", "least_change_taken_as_resolved": "4%"}, "mean coordination number": {"bar": "missed, with an error in a change of 13% (15% among films), against a bar of 10% and 69% for predicting no change", "least_change_taken_as_resolved": "17%"}}, "failed": {"Tauc gap, between like materials": "an error in a change of 29%, against a bar of 9% and 24% for predicting no change"}}, "remarks": ["Tauc's line is fitted to the cells' mean r²SCAN spectrum of independent electrons, raised by that much, where α is 100,000 to 400,000 cm⁻¹."], "density_g_per_cm3": {"mean": 5.939, "standard_error": 0.032, "cells": 6}, "youngs_modulus_gpa": {"mean": 25.652, "standard_error": 1.552, "cells": 6}, "refractive_index": {"mean": 4.935, "standard_error": 0.113, "cells": 4}, "tauc_gap_ev": {"mean": 0.487, "standard_error": 0.049, "cells": 4}, "mean_coordination": {"mean": 3.263, "standard_error": 0.029, "cells": 6}, "mean_bond_length_angstrom": {"mean": 2.798, "standard_error": 0.003, "cells": 6}, "formation_energy_ev_per_atom": {"mean": 0.04, "standard_error": 0.002, "cells": 6}, "reuss_lower_bound_on_youngs_modulus_gpa": 23.316, "neighbours": {"Ag": {"Ag": {"number": 0.433, "median_distance_angstrom": 2.971}, "Ge": {"number": 0.433, "median_distance_angstrom": 2.721}, "Sb": {"number": 0.15, "median_distance_angstrom": 3.057}, "Te": {"number": 3.8, "median_distance_angstrom": 2.853}}, "Ge": {"Ag": {"number": 0.188, "median_distance_angstrom": 2.721}, "Ge": {"number": 0.261, "median_distance_angstrom": 2.6}, "Sb": {"number": 0.174, "median_distance_angstrom": 2.738}, "Te": {"number": 3.0, "median_distance_angstrom": 2.721}}, "Sb": {"Ag": {"number": 0.136, "median_distance_angstrom": 3.057}, "Ge": {"number": 0.364, "median_distance_angstrom": 2.738}, "Sb": {"number": 0.182, "median_distance_angstrom": 2.93}, "Te": {"number": 2.697, "median_distance_angstrom": 2.893}}, "Te": {"Ag": {"number": 0.679, "median_distance_angstrom": 2.853}, "Ge": {"number": 1.232, "median_distance_angstrom": 2.721}, "Sb": {"number": 0.53, "median_distance_angstrom": 2.893}, "Te": {"number": 0.375, "median_distance_angstrom": 2.867}}}, "spectrum": {"note": "Near and below the gap it includes the defect states that so fast a quench leaves.", "photon_energy_ev": [0.5, 1.0, 1.5, 2.0, 2.5, 3.0, 3.5], "epsilon_2": [10.494, 10.55, 16.504, 19.035, 19.023, 17.401, 15.105]}, "notes_on_the_results": {"remarks": ["Cell 1 gave no response to a field. The electrons didn't reach self-consistency.", "Cell 2 gave no response to a field. Its gap in r²SCAN is under 0.25 eV, which is too narrow for a finite field.", "Cell 4 gave no response to a field. Its gap in r²SCAN is under 0.25 eV, which is too narrow for a finite field.", "HSE06's highest filled and lowest empty levels at Γ, which may be a defect's, lie 0.62, 0.21, 0.80, 0.26 eV apart in the cells. It puts the six levels on each side of the gap 0.26 eV further apart, on average, than r²SCAN does.", "The cells' own indices are 5.156, 4.788, 5.100, 4.707, and those cells' mean density is 5.957 g/cm³.", "These cells' mean spectrum absorbs at the index's wavelength (α is about 70,000 cm⁻¹), so that figure is the real part."]}, "run_times": ["melt and quench on the learned potential PET-MAD-S 1.6 (with VASP's single points, to correct its pressure), 6 runs (98 to 102 atoms): 3,765 to 4,215 s each on 4 vCPUs (AMD EPYC, Intel Xeon).", "r²SCAN+rVV10 relaxation in VASP, 6 runs (98 to 102 atoms): 430 to 1,733 s each on 16 vCPUs (AMD EPYC, Intel Xeon).", "r²SCAN response to a field in VASP, with no result, 3 runs: 159 to 13,505 s each on 16 vCPUs (AMD EPYC, Intel Xeon).", "r²SCAN+rVV10 elastic constants in VASP, 6 runs (98 to 102 atoms): 586 to 1,242 s each on 16 vCPUs (AMD EPYC, Intel Xeon).", "HSE06 levels in VASP, 4 runs (98 to 102 atoms): 194 to 352 s each on 16 vCPUs (AMD EPYC, Intel Xeon).", "r²SCAN optical spectrum in VASP, 4 runs (98 to 102 atoms): 651 to 1,190 s each on 16 vCPUs (AMD EPYC, Intel Xeon).", "r²SCAN response to a field in VASP (98 atoms): 3,785 s on 16 vCPUs (AMD EPYC).", "r²SCAN+rVV10 force constants in VASP (98 atoms): 636 s on 16 vCPUs (AMD EPYC)."]}